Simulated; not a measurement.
{"formula": "Y3Co2Al7", "space_group": "R-3m", "property": "Bader charges", "method": {"name": "r²SCAN, with Bader's analysis of the density", "program": "our DFT code", "known_error": "In our tests on over 100 crystals, our DFT code's and VASP's mean charges of an element differed by 0.01 e in the median, and by about 0.3 e at most, in perchlorates, where our DFT code's match a calculation with all the electrons."}, "notes": ["Sites are numbered by element in the order of the structure's list, and are given only where an element's atoms differ by 0.05 e or more.", "A Bader charge is not an oxidation state: in a salt it's usually smaller, and in an alloy it also counts how the atoms share the space.", "Our own script averages the atoms' charges, and gives any maximum of the density on a bond between two like atoms of a non-metal or metalloid to those atoms.", "Electrons between the atoms, as in an electride, count as an atom's unless the density has a maximum there.", "The remaining notes are on the crystal's structure and ground state.", "r²SCAN puts the magnetic metals Cr, Fe and Co too low in energy beside many of their compounds, so one that has been made can seem unstable, most of all where that element is among its competing phases.", "r²SCAN can give a metal moments that are too large, or that the real one lacks, and can choose the wrong order."], "caution": "The crystal's structure or ground state is in some doubt; see the notes after the results.", "structure": {"cell": {"a": 5.437, "c": 25.415}, "sites": [["Y", "3a", 0, 0, 0], ["Y", "6c", 0, 0, 0.1444], ["Co", "6c", 0, 0, 0.3347], ["Al", "3b", 0, 0, 0.5], ["Al", "18h", 0.1646, 0.8354, 0.2581]], "relaxed_in": "r²SCAN", "starting_structure": "a calculated one from the Open Quantum Materials Database"}, "values": {"mean_charges_e": {"Y": 1.47, "Co": -2.82, "Al": 0.18}, "charges_of_unlike_sites_e": {"Y1": 1.64, "Y2": 1.38, "Al1": -0.64, "Al2": 0.31}, "mean_basin_volumes_Å3": {"Y": 16.7, "Co": 25.6, "Al": 16.5}}, "ground_state": {"method": "r²SCAN", "program": "our DFT code", "energy_above_hull_meV_per_atom": 54, "magnetic_order": "ferromagnetic", "kind_of_order_is_decided_in_this_method": false}, "notes_on_the_results": {"notes": ["The remaining notes are on the crystal's structure and ground state.", "The magnetic order is undecided, since an order that lay near or below parallel spins in rougher runs has no final run on this structure.", "A distortion to a lower symmetry shifts atoms by up to 0.10 Å, which is averaged out in the structure that is given."]}, "run_times": {"this_property": ["Our DFT code, r²SCAN single point with Bader charges (48 atoms, 128 k-points, spin-polarised): 7.1 min on 16 vCPUs (AMD EPYC)."]}}